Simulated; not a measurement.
{"formula": "Cs2KSmCl6", "space_group": "Fm-3m", "property": "Bader charges", "method": {"name": "r²SCAN+rVV10, with Bader's analysis of the density", "program": "our DFT code", "known_error": "In our tests on ten compounds of lanthanides with 4f in the core, our DFT code's charge on the lanthanide was 0.03 to 0.08 e higher than VASP's, and no other element's differed by more."}, "notes": ["A Bader charge is not an oxidation state: in a salt it's usually smaller, and in an alloy it also counts how the atoms share the space.", "Our own script averages the atoms' charges, and gives any maximum of the density on a bond between two like atoms of a non-metal or metalloid to those atoms.", "The remaining notes are on the crystal's structure and ground state.", "A real form can lie above another if it is made at high pressure or temperature. DFT can also misrank two forms, as r²SCAN puts rutile above anatase, and hcp Co above bcc.", "Sm is calculated as trivalent, with its 4f electrons held in the core, so their moment and levels are left out. Its PAW file is pslibrary's, regenerated with an added f projector that was set by agreement with VASP.", "Sm's empty 4f level may really lie below the conduction band, and narrow the gap.", "The gap in r²SCAN+rVV10 is usually too narrow, unless a real 4f level lies inside it."], "values": {"mean_charges_e": {"Cs": 0.9, "K": 0.84, "Sm": 2.12, "Cl": -0.79}, "mean_basin_volumes_Å3": {"Cs": 43.3, "K": 18.7, "Sm": 16.7, "Cl": 37.4}}, "structure": {"cell": {"a": 11.189}, "sites": [["Cs", "8c", 0.25, 0.25, 0.25], ["K", "4a", 0, 0, 0], ["Sm", "4b", 0.5, 0.5, 0.5], ["Cl", "24e", 0.2613, 0, 0]], "relaxed_in": "r²SCAN+rVV10", "starting_structure": "a calculated one from the Materials Project"}, "ground_state": {"method": "r²SCAN+rVV10", "program": "our DFT code", "energy_above_hull_meV_per_atom": 24, "magnetic_order_without_4f_moments": "none"}, "notes_on_the_results": {"notes": ["The remaining notes are on the crystal's structure and ground state.", "Another structure of this formula, one from Alexandria in space group P2_1/c, lies 15 meV per atom below the crystal."]}, "run_times": {"this_property": ["Our DFT code, r²SCAN+rVV10 single point with Bader charges (10 atoms, 5×5×5 k-mesh): 25 s on 4 vCPUs (AMD EPYC)."]}}